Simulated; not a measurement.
{"formula": "C23H29O4P", "space_group": "P1", "property": "spin–orbit splittings at the band edges", "method": {"name": "r²SCAN with spin–orbit coupling", "program": "dft", "known_error": "In our tests on 11 semiconductors with no atom heavier than tellurium, r²SCAN's split-off energies were typically 5% under the measured ones (in Carrier and Wei, arXiv:cond-mat/0403409), while its gaps are usually too narrow, and its spin splittings have had only one test against measurement (Sakano et al., arXiv:1205.3005)."}, "notes": ["The bands, and so the gap, were made self-consistent with spin–orbit coupling, with no atom moved.", "Coordinates of k are in the reciprocal axes of the conventional cell.", "The remaining notes are on the crystal's structure and ground state.", "In a crystal of molecules, the gap in r²SCAN+rVV10 was typically 35 to 45% narrower than by G₀W₀ in our tests."], "values": {"r²SCAN_gap_without_the_coupling_eV": 4.42, "r²SCAN_gap_with_the_coupling_eV": 4.42, "valence_top_at": "zone-boundary point k = (0, 0.5, 0.5)", "conduction_bottom_at": "zone-boundary point k = (0, 0.5, 0)", "valence_spin_splitting_meV": 0, "valence_spin_splitting_coefficient_α_eV_Å": "under 0.05", "conduction_spin_splitting_meV": 0, "conduction_spin_splitting_coefficient_α_eV_Å": "under 0.05"}, "structure": {"cell": {"a": 5.806, "b": 8.389, "c": 11.076, "alpha": 82.79, "beta": 86.83, "gamma": 80.71}, "sites": [["C", "1a", 0, 0, 0], ["C", "1a", -0.0119, 0.2299, 0.3452], ["C", "1a", 0.0142, 0.9907, 0.7828], ["C", "1a", 0.0358, 0.0772, 0.4345], ["C", "1a", 0.1059, 0.0324, 0.8858], ["C", "1a", 0.1813, 0.5055, 0.9767], ["C", "1a", 0.1939, 0.2907, 0.2827], ["C", "1a", 0.317, 0.4367, 0.0898], ["C", "1a", 0.3116, 0.5222, 0.6314], ["C", "1a", 0.376, 0.6746, 0.631], ["C", "1a", 0.4017, 0.5709, 0.1475], ["C", "1a", 0.4518, 0.3845, 0.6856], ["C", "1a", 0.5147, 0.3032, 0.061], ["C", "1a", 0.5818, 0.6903, 0.6844], ["C", "1a", 0.6557, 0.4003, 0.7408], ["C", "1a", 0.7093, 0.8827, 0.9091], ["C", "1a", 0.7213, 0.5525, 0.7404], ["C", "1a", 0.7884, 0.7043, 0.3511], ["C", "1a", 0.8025, 0.9237, 0.0117], ["C", "1a", 0.8138, 0.917, 0.794], ["C", "1a", 0.875, 0.9537, 0.4393], ["C", "1a", 0.9523, 0.8285, 0.3517], ["C", "1a", 0.9563, 0.2357, 0.4815], ["H", "1a", 0.0317, 0.595, -0.001], ["H", "1a", 0.0707, 0.0352, 0.0796], ["H", "1a", 0.0861, 0.2868, 0.5241], ["H", "1a", 0.1, 0.0159, 0.6948], ["H", "1a", 0.1286, 0.7672, 0.3747], ["H", "1a", 0.1188, 0.408, 0.9372], ["H", "1a", 0.1519, 0.5121, 0.5886], ["H", "1a", 0.2196, 0.0293, 0.4459], ["H", "1a", 0.2607, 0.0907, 0.8757], ["H", "1a", 0.2561, 0.6669, 0.1636], ["H", "1a", 0.2934, 0.5643, 0.9085], ["H", "1a", 0.2675, 0.782, 0.5892], ["H", "1a", 0.4469, 0.2083, 0.0212], ["H", "1a", 0.4074, 0.2643, 0.6825], ["H", "1a", 0.4854, 0.5238, 0.2329], ["H", "1a", 0.5291, 0.6238, 0.0851], ["H", "1a", 0.5541, 0.8246, 0.9181], ["H", "1a", 0.6096, 0.2488, 0.1417], ["H", "1a", 0.6364, 0.3544, -0.0057], ["H", "1a", 0.6114, 0.7642, 0.3289], ["H", "1a", 0.6957, 0.0145, 0.4235], ["H", "1a", 0.7198, 0.8971, 0.1006], ["H", "1a", 0.7777, 0.6322, 0.4399], ["H", "1a", 0.765, 0.2927, 0.7829], ["H", "1a", 0.7771, 0.2618, 0.5151], ["H", "1a", 0.8477, 0.6205, 0.2839], ["H", "1a", 0.8297, 0.2496, 0.2946], ["H", "1a", 0.8818, 0.5641, 0.7819], ["H", "1a", 0.9676, 0.8955, 0.261], ["P", "1a", 0.6719, 0.8867, 0.6604], ["O", "1a", 0.1393, 0.3664, 0.1713], ["O", "1a", 0.3849, 0.2735, 0.3266], ["O", "1a", 0.4776, 0.0181, 0.6227], ["O", "1a", 0.8818, 0.8661, 0.5621]], "relaxed_in": "r²SCAN+rVV10", "starting_structure": "a measured one from the Crystallography Open Database"}, "ground_state": {"method": "r²SCAN+rVV10", "program": "dft", "energy_above_hull_meV_per_atom": 155, "magnetic_order": "none"}, "notes_on_the_results": {"notes": ["Without the coupling, neither edge is a threefold level that lies clear of the other bands, so no split-off energy is given.", "Spins at the valence edge: the band's two branches lie within 1 meV of each other. Near the zone-boundary point k = (0, 0.5, 0.5) they have no splitting that is linear in k, or one with a coefficient under 0.05 eV Å.", "Spins at the conduction edge: the band's two branches lie within 1 meV of each other. Near the zone-boundary point k = (0, 0.5, 0) they have no splitting that is linear in k, or one with a coefficient under 0.05 eV Å.", "The remaining notes are on the crystal's structure and ground state.", "Its volume ends 5% smaller than in the measured structure from which it began. The calculation leaves out thermal and zero-point expansion."]}, "run_times": {"this_property": ["r²SCAN single point, 2 runs (57 atoms): 12 s (24 k-points) and 28 s (84 k-points) on 16 vCPUs (AMD EPYC).", "r²SCAN single point with band energies, 3 runs (57 atoms, 24 k-points): from 21 s (bands at 15 k-points) to 64 s (bands at 110 k-points) on 16 vCPUs, summing to 2.0 min.", "r²SCAN+SOC single point with band energies (57 atoms, 24 k-points, with a search for the band edges over many further k-points): 5.3 min on 16 vCPUs (Intel Xeon).", "Together these used 2.1 vCPU-hours."]}}